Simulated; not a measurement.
{"formula": "Cu3Au2Al2", "space_group": "C2/m", "property": "electric field gradients and quadrupole couplings", "method": {"name": "r²SCAN", "program": "dft", "known_error": "These runs use's own PAW data, which differ from the ground state's."}, "notes": ["The gradients are for atoms at rest. Vzz is the tensor's principal value of largest size. A coupling is the size of eQVzz/h, for the isotope's tabulated quadrupole moment Q (Stone, IAEA, INDC(NDS)-0833, 2021). A site's number counts its element's sites in the structure's order.", "Spin–orbit coupling is left out, which can move the gradients at and beside Au. In our tests it moved some heavy elements' by next to nothing, and Bi's in Bi₂Se₃ by over half."], "caution": "Some of these results are doubtful; see the notes after them.", "structure": {"cell": {"a": 8.922, "b": 3.488, "c": 6.37, "beta": 95.68}, "sites": [["Cu", "2a", 0, 0, 0], ["Cu", "4i", 0.3001, 0, 0.8779], ["Au", "4i", 0.4112, 0, 0.2911], ["Al", "4i", 0.1345, 0, 0.3937]], "relaxed_in": "r²SCAN", "starting_structure": "a calculated one from the Alexandria database"}, "values": {"sites": {"Cu1": {"Vzz_1e21_V_per_m2": 1.2, "asymmetry": 0.84, "isotope": "63Cu", "quadrupole_coupling_size_MHz": 6.4, "highest_NQR_line_MHz": 3.56}, "Cu2": {"Vzz_1e21_V_per_m2": -1.72, "asymmetry": 0.07, "isotope": "63Cu", "quadrupole_coupling_size_MHz": 9.17, "highest_NQR_line_MHz": 4.59}, "Au": {"Vzz_1e21_V_per_m2": 11.4, "asymmetry": 0.73, "Vzz_axis": "along b", "isotope": "197Au", "quadrupole_coupling_size_MHz": 151, "highest_NQR_line_MHz": 82.1}, "Al": {"Vzz_1e21_V_per_m2": -1.04, "asymmetry": 0.81, "isotope": "27Al", "quadrupole_coupling_size_MHz": 3.67, "highest_NQR_line_MHz": 1.0}}}, "ground_state": {"method": "r²SCAN", "program": "dft", "energy_above_hull_meV_per_atom": 58, "magnetic_order": "none"}, "notes_on_the_results": {"notes": ["By Löwdin's projections in the DFT code, Au's d orbitals hold 9.61 electrons, and dxy + dx²−y² − (dxz + dyz)/2 − dz² is −0.01, with z along the axis of Vzz. These counts move charge from anions to cations, so they compare only between sites with like neighbours, and to about 0.03 electron. A positive imbalance makes Vzz more positive, but uneven p orbitals, which aren't counted, often outweigh it.", "The gradient at Au is less sure than the known error says. Those of linear gold(I) were 11 to 38% too small, and those of square-planar gold(III) up to 1.9 mm/s off, most of all where the measured one is near zero.", "At Cu1, Cu2 and Al, a coarser mesh of k-points may change the gradient by up to a quarter, or by 0.04 × 10²¹ V/m² where it is small.", "Where the asymmetry is near 1, Vzz's sign and axis say little."]}, "run_times": {"this_property": ["r²SCAN single point with electric field gradients (7 atoms, 4,032 k-points): 59 s on 16 vCPUs (Intel Xeon).", "r²SCAN single point with electric field gradients on a coarser k-mesh as a check (7 atoms, 1,944 k-points): 1.8 min on 4 vCPUs (Intel Xeon).", "r²SCAN single point (7 atoms, 960 k-points): 14 s on 16 vCPUs (AMD EPYC).", "Together these used 27 vCPU-minutes."]}}